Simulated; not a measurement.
{"series": "Loss of a proton from Ga(III) with n × imidazole, at a net charge of +3", "what_changes": "the number of ligands, n", "about": "These values are gathered from the members' own records, and the series may have further members that aren't given here. A pair of members is compared in the methods that have both. The methods disagree on it if two put it in opposite orders, each by more than any stated margin, and it's otherwise too close to tell if one is within that margin. Signs are counted likewise. A percentage is null where the mean size is within the margin. Agreement between methods doesn't show that they're right.", "quantities": [{"quantity": "pKa, with 12 outer waters", "methods_and_checks": ["Single points in def2-TZVPD and SMD water, with any CCSD(T) in a local approximation (DLPNO) and near its basis limit, on B3LYP-D4's structures and vibrations of the lowest forms that a learned potential proposed, at 25 °C. Any CCSD(T) has ωB97M-V's outer waters. All methods share their arrangements, which scatter by about 6 kJ/mol a solute, so small differences between members may be chance. Against 183 pKa values of complexes and oxoacids that were measured, or follow from measured constants, ωB97M-V's values with 12 outer waters were 1.6 powers of ten off on average (26% of their mean size), with a mean error of −0.3. The other methods' average misses were: PBE0-D3(BJ) 2.2, r²SCAN-D4 2.6, CCSD(T) 2.1 (on 81). Between like-charged cases that differ only in the ion or the ligand, the 1548 changes were off by 55% of their measured mean size, and 90% of the 1221 of a power of ten or more had the right sign. Within one oxidation state, the 563 changes were off by 80% of their measured mean size, and 85% of the 362 of a power of ten or more had the right sign. The check of ωB97M-V, whose marks were 2 powers of ten, 50% and 85%, was missed. "], "members": [{"member": "n = 1", "note": "[Ga(C₃H₄N₂)(H₂O)₅]³⁺ ⇌ [Ga(C₃H₄N₂)(OH)(H₂O)₄]²⁺ + H⁺.", "ωB97M-V": 2.1, "PBE0-D3(BJ)": 1.3, "r²SCAN-D4": 0.3, "CCSD(T)": 1.7}, {"member": "n = 2", "note": "[Ga(C₃H₄N₂)₂(H₂O)₄]³⁺ ⇌ [Ga(C₃H₄N₂)₂(OH)(H₂O)₃]²⁺ + H⁺.", "ωB97M-V": 3.0, "PBE0-D3(BJ)": 2.3, "r²SCAN-D4": 1.3}], "agreement": {"margin": 0.5, "all methods": {"on_each_member's_sign": {"agree": 1, "disagree": 0, "too_close_to_tell": 1}, "on_each_pair's_order": {"agree": 1, "disagree": 0}}, "PBE0-D3(BJ) against ωB97M-V": {"on_each_member's_sign": {"agree": 2, "disagree": 0}, "on_each_pair's_order": {"agree": 1, "disagree": 0}, "mean_difference": -0.75, "mean_absolute_difference_as_percent_of_the_mean_size": 29.4, "mean_absolute_difference_in_changes_between_members_as_percent_of_their_mean_size": 11.1}, "r²SCAN-D4 against ωB97M-V": {"on_each_member's_sign": {"agree": 1, "disagree": 0, "too_close_to_tell": 1}, "on_each_pair's_order": {"agree": 1, "disagree": 0}, "mean_difference": -1.75, "mean_absolute_difference_as_percent_of_the_mean_size": 68.6, "mean_absolute_difference_in_changes_between_members_as_percent_of_their_mean_size": 11.1}}}, {"quantity": "pKa, with no outer waters", "methods_and_checks": ["Single points in def2-TZVPD and SMD water, with any CCSD(T) in a local approximation (DLPNO) and near its basis limit, on B3LYP-D4's structures and vibrations of the lowest forms that a learned potential proposed, at 25 °C. Each species' form was chosen by ωB97M-V, allowing for outer waters, and so needn't be its lowest without them, or in another method. Against 184 pKa values of complexes and oxoacids that were measured, or follow from measured constants, ωB97M-V's values with no outer waters were 3.7 powers of ten off on average (61% of their mean size), with a mean error of −1.6. The other methods' average misses were: PBE0-D3(BJ) 3.7, r²SCAN-D4 3.6, LC-ωPBE-D3(BJ) 3.8, CCSD(T) 4.3 (on 98). Between like-charged cases that differ only in the ion or the ligand, the 1583 changes were off by 91% of their measured mean size, and 87% of the 1256 of a power of ten or more had the right sign. Within one oxidation state, the 564 changes were off by 118% of their measured mean size, and 85% of the 363 of a power of ten or more had the right sign. The check of ωB97M-V, whose marks were 2 powers of ten, 50% and 85%, was missed. "], "members": [{"member": "n = 1", "note": "[Ga(C₃H₄N₂)(H₂O)₅]³⁺ ⇌ [Ga(C₃H₄N₂)(OH)(H₂O)₄]²⁺ + H⁺.", "ωB97M-V": -3.9, "PBE0-D3(BJ)": -1.3, "r²SCAN-D4": -2.7, "LC-ωPBE-D3(BJ)": -1.0, "CCSD(T)": -2.7}, {"member": "n = 2", "note": "[Ga(C₃H₄N₂)₂(H₂O)₄]³⁺ ⇌ [Ga(C₃H₄N₂)₂(OH)(H₂O)₃]²⁺ + H⁺.", "ωB97M-V": -3.5, "PBE0-D3(BJ)": -0.7, "r²SCAN-D4": -2.3, "LC-ωPBE-D3(BJ)": -0.5}], "agreement": {"margin": 0.5, "all methods": {"on_each_member's_sign": {"agree": 1, "disagree": 0, "too_close_to_tell": 1}, "on_each_pair's_order": {"agree": 0, "disagree": 0, "too_close_to_tell": 1}}, "PBE0-D3(BJ) against ωB97M-V": {"on_each_member's_sign": {"agree": 2, "disagree": 0}, "on_each_pair's_order": {"agree": 0, "disagree": 0, "too_close_to_tell": 1}, "mean_difference": 2.7, "mean_absolute_difference_as_percent_of_the_mean_size": 73.0, "mean_absolute_difference_in_changes_between_members_as_percent_of_their_mean_size": null}, "r²SCAN-D4 against ωB97M-V": {"on_each_member's_sign": {"agree": 2, "disagree": 0}, "on_each_pair's_order": {"agree": 0, "disagree": 0, "too_close_to_tell": 1}, "mean_difference": 1.2, "mean_absolute_difference_as_percent_of_the_mean_size": 32.4, "mean_absolute_difference_in_changes_between_members_as_percent_of_their_mean_size": null}, "LC-ωPBE-D3(BJ) against ωB97M-V": {"on_each_member's_sign": {"agree": 1, "disagree": 0, "too_close_to_tell": 1}, "on_each_pair's_order": {"agree": 0, "disagree": 0, "too_close_to_tell": 1}, "mean_difference": 2.95, "mean_absolute_difference_as_percent_of_the_mean_size": 79.7, "mean_absolute_difference_in_changes_between_members_as_percent_of_their_mean_size": null}}}]}